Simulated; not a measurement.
{"formula": "Ag3PO4", "space_group": "I-42m", "property": "infrared spectrum", "method": {"name": "r²SCAN, from the harmonic vibrations at Γ and the Born charges", "program": "dft", "known_error": "In our tests of r²SCAN on 200 measured infrared and Raman lines of 41 crystals, half of the frequencies were within 1.6% and nine in ten within 7%, soft ones worst, but no intensity was compared with a measurement."}, "notes": ["By symmetry, the optical modes are 2A1 + 2B1, seen in Raman spectra alone; 4B2 + 6E, seen in both Raman and infrared spectra; and A2, seen in neither.", "Only a few kinds of bond are examined in naming a mode's motion, so it may also stretch others.", "The lines are at their harmonic, transverse frequencies, and a negative one is imaginary. Stability away from Γ wasn't calculated. Intensities are areas, averaged over directions and for a mole of the formula as it's written. A relative one has the largest as 100, and is null where symmetry forbids the line. Brackets give the direction of the field that is absorbed. Only the main shares of the kinetic energy are given.", "The remaining notes are on the crystal's structure and ground state.", "r²SCAN puts Cu's and Ag's filled d levels too high, so such a compound's gap is typically 0.8 to 1.5 eV too narrow, and can close."], "caution": "The crystal's structure or ground state is in some doubt; see the notes after the results.", "values": {"infrared_active_lines": 10, "strongest_line_cm-1": null, "as_calculated_for_the_unstable_structure": {"strongest_line_cm-1": 970, "its_intensity_km_per_mol": 2029, "total_intensity_km_per_mol": 4180, "highest_polar_longitudinal_frequency_cm-1": 1031, "lines": [{"frequency_cm-1": -34, "symmetry": "B2 (∥ c)", "relative_intensity": 0, "raman_active": true, "kinetic_energy": "Ag 87%"}, {"frequency_cm-1": -31, "symmetry": "E (⊥ c)", "relative_intensity": 0, "raman_active": true, "kinetic_energy": "Ag 88%"}, {"frequency_cm-1": 60, "symmetry": "E (⊥ c)", "relative_intensity": 0, "raman_active": true, "kinetic_energy": "Ag 93%"}, {"frequency_cm-1": 83, "symmetry": "B1", "relative_intensity": null, "raman_active": true, "kinetic_energy": "Ag 98%"}, {"frequency_cm-1": 161, "symmetry": "E (⊥ c)", "relative_intensity": 22, "raman_active": true, "kinetic_energy": "O 52%, Ag 28%, P 20%", "motion": "shifts PO₄ groups"}, {"frequency_cm-1": 186, "symmetry": "B2 (∥ c)", "relative_intensity": 10, "raman_active": true, "kinetic_energy": "O 46%, Ag 35%, P 19%", "motion": "shifts PO₄ groups"}, {"frequency_cm-1": 236, "symmetry": "E (⊥ c)", "relative_intensity": 0, "raman_active": true, "kinetic_energy": "O 87%", "motion": "turns PO₄ groups"}, {"frequency_cm-1": 275, "symmetry": "A2", "relative_intensity": null, "raman_active": false, "kinetic_energy": "O 100%", "motion": "turns PO₄ groups"}, {"frequency_cm-1": 444, "symmetry": "A1", "relative_intensity": null, "raman_active": true, "kinetic_energy": "O 100%", "motion": "bends PO₄ groups"}, {"frequency_cm-1": 444, "symmetry": "B1", "relative_intensity": null, "raman_active": true, "kinetic_energy": "O 98%", "motion": "bends PO₄ groups"}, {"frequency_cm-1": 532, "symmetry": "B2 (∥ c)", "relative_intensity": 6, "raman_active": true, "kinetic_energy": "O 73%, P 26%", "motion": "bends PO₄ groups"}, {"frequency_cm-1": 537, "symmetry": "E (⊥ c)", "relative_intensity": 16, "raman_active": true, "kinetic_energy": "O 73%, P 27%", "motion": "bends PO₄ groups"}, {"frequency_cm-1": 930, "symmetry": "A1", "relative_intensity": null, "raman_active": true, "kinetic_energy": "O 100%", "motion": "stretches P–O symmetrically"}, {"frequency_cm-1": 970, "symmetry": "E (⊥ c)", "relative_intensity": 100, "raman_active": true, "kinetic_energy": "O 58%, P 42%", "motion": "stretches P–O antisymmetrically"}, {"frequency_cm-1": 973, "symmetry": "B2 (∥ c)", "relative_intensity": 50, "raman_active": true, "kinetic_energy": "O 58%, P 42%", "motion": "stretches P–O antisymmetrically"}]}}, "structure": {"cell": {"a": 4.874, "c": 9.634}, "sites": [["Ag", "2a", 0, 0, 0], ["Ag", "4d", 0, 0.5, 0.25], ["P", "2b", 0, 0, 0.5], ["O", "8i", 0.1831, 0.1831, 0.4074]], "relaxed_in": "r²SCAN", "starting_structure": "a calculated one from the Open Quantum Materials Database"}, "ground_state": {"method": "r²SCAN", "program": "dft", "energy_above_hull_meV_per_atom": 35, "magnetic_order": "none"}, "notes_on_the_results": {"notes": ["No line or strength counts as a value, since the structure is unstable.", "The Born charges, as means over directions and each element's atoms, are 1.32 for Ag, 3.52 for P and −1.87 for O. A line's dipole needn't follow from the mean Born charges, since their principal values run from 0.79 to 1.58 for Ag and from −2.78 to −1.36 for O.", "An imaginary frequency means that in r²SCAN the crystal would distort along that vibration. Moving the atoms along the vibration at 34i cm⁻¹ would lower the space group to Fmm2.", "The remaining notes are on the crystal's structure and ground state.", "The crystal lies 35 meV per atom above another structure of this formula, one built by analogy with a form of Ag₃VO₄, in space group C2/c.", "Another structure of this formula, a measured one (COD 1007043) in space group P-43n, lies 23 meV per atom below the crystal."]}, "run_times": {"this_property": ["r²SCAN DFPT Γ-point phonons, permittivity and Born charges with their ground state (8 atoms, 200 k-points, further k-points of its own for the field's response): 42 s on 16 vCPUs (Intel Xeon)."]}}